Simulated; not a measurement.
{"formula": "Rb4HgBi2", "space_group": "R-3m", "property": "effective masses", "method": {"name": "r²SCAN+rVV10 without spin–orbit coupling or phonons, as the bare bands' conductivity masses, averaged over each edge's carriers at 300 K", "program": "The DFT code and BoltzTraP2 26.3.1"}, "notes": ["A carrier's mass is the harmonic mean over directions.", "The distance to the next band is the least at one k-point, among the states within 0.1 eV of the edge.", "Spin–orbit coupling on its heavy atoms can change the masses markedly.", "Coordinates of k are in the reciprocal axes of the conventional cell.", "The remaining notes are on the crystal's structure and ground state.", "The ground state's two gaps alone don't show whether spin–orbit coupling has inverted the bands.", "Without spin–orbit coupling, the gap in r²SCAN+rVV10 of a compound of Pb, Bi or Po can be far wider than the real one, as it is in PbTe and Bi₂Te₃.", "With spin–orbit coupling a gap in r²SCAN+rVV10 is usually too narrow, unless the bands are inverted, so it needn't be nearer the real one than the gap without."], "caution": "Some of these results are doubtful; see the notes after them.", "structure": {"cell": {"a": 6.275, "c": 30.921}, "sites": [["Rb", "6c", 0, 0, 0.2076], ["Rb", "6c", 0, 0, 0.3792], ["Hg", "3a", 0, 0, 0], ["Bi", "6c", 0, 0, 0.0886]], "relaxed_in": "r²SCAN+rVV10", "starting_structure": "a calculated one from the Open Quantum Materials Database"}, "values": {"electron_mass_mₑ": 0.23, "electron_masses_by_direction_mₑ": {"in the ab plane": 0.26, "along c": 0.2}, "electron_density_of_states_mass_mₑ": 0.23, "effective_density_of_conduction_states_at_300_K_per_cm3": 2.7e+18, "conduction_bottom_at": "Γ", "distance_to_the_next_conduction_band_eV": 1.53, "hole_mass_mₑ": 2.9, "hole_masses_by_direction_mₑ": {"in the ab plane": 2.0, "along c": 14}, "hole_density_of_states_mass_mₑ": 9.7, "effective_density_of_valence_states_at_300_K_per_cm3": 7.6e+20, "valence_top_at": "zone-boundary point k = (0.5, 0, 0.5)", "distance_to_the_next_valence_band_eV": 0.0}, "ground_state": {"method": "r²SCAN+rVV10", "program": "dft", "energy_above_hull_meV_per_atom": 0, "magnetic_order": "none"}, "notes_on_the_results": {"notes": ["Spin–orbit coupling may invert these bands, which would make these masses false.", "With spin–orbit coupling the valence top is at Γ, so the holes' masses may differ from these."], "on_the_method": {"known_error": "Spin–orbit coupling takes much of this crystal's gap, so these masses can be far off, which our tests don't cover."}}, "run_times": {"this_property": ["r²SCAN+rVV10 single point with band energies, 3 runs (7 atoms, 64 k-points): from 12 s (bands at 1 k-point) to 23 s (bands at 41 k-points) on 4 vCPUs (Intel Xeon), summing to 54 s.", "r²SCAN+rVV10 single point with band energies, 4 runs (7 atoms, 64 k-points): from 15 s (bands at 225 k-points) to 33 s (bands at 320 k-points) on 16 vCPUs (Intel Xeon), summing to 96 s.", "BoltzTraP2, band interpolation and Boltzmann transport (7 atoms, 4 bands, 432 irreducible k-points): 11 s on 4 vCPUs (Intel Xeon).", "Together these used 30 vCPU-minutes."]}}